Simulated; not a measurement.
{"formula": "As2Se3", "space_group": "C2/m", "property": "a dopant's or impurity's charge states, levels and formation energy", "of": {"defect": "Cd on As's site", "site": ["As", "4i", 0.2954, 0, 0.8623]}, "series": ["Guests on As's site in As2Se3 (C2/m)", "Cd on As's site in different crystals"], "results": {"r²SCAN+rVV10": {"method": {"name": "r²SCAN+rVV10 supercell at one k-point, searched from several starting structures in PBEsol, corrected for its size, and set against HSE06's band edges, with the energies of the states that are stable or nearly so from a larger supercell of 100 atoms at four k-points", "program": "VASP 6.6.1 for the supercells and the alignment of the band edges, and our DFT code for the host's permittivities, gap in HSE06 and competing phases, with our own scripts for the search, the relaxations and the size correction", "known_error": "As it's run here, 23 levels of single acceptors were 0.20 eV from measured ones on average, or 48% of their mean depth, and mostly too deep. It gave no value for 1 more, which may be the harder ones. For impurities of all sorts it missed our pass mark in Ge, since it lacked over a fifth of the levels and it often mistook the change from one guest to another: 29 levels were 24% of the gap off on average, and mostly too high. The tests of the method as it's run here weren't blind: the calculation, and our rules for which values count, were refined after results on those cases had been seen, though nothing was fitted to them. With earlier builds and no larger supercell, a blind test missed our pass mark on 15 acceptors, whose depths were 0.20 eV from measured ones on average (75% of the mean depth), and mostly too large. Formation energies were checked only for 8 interstitial 3d metals in Si, and were 0.43 eV (16%) from measured ones on average, and mostly too low.", "formation_energies": "They are VASP's, all lowered by 0.05 eV, which is our DFT code's difference from it on single points at a charge of −1, each with its own elements. That is because VASP's PAW files here are lighter."}, "values": {"host_band_gap_in_HSE06_eV": 1.06, "stable_charges": [0, -1], "further_charges_may_be_stable": true, "transition_levels": [{"charges": "0/-1", "rests_on": "a hydrogen-like model with r²SCAN's band mass", "above_valence_band_eV": 0.0, "below_conduction_band_eV": 1.06, "kind": "shallow acceptor"}], "formation_energy_with_fermi_level_at_valence_band_top_eV": {"0": 0.73, "-1": 0.74}, "formation_energy_with_fermi_level_in_mid_gap_eV": 0.21, "growth_for_these_energies": {"favours_the_defect": "most", "chemical_potentials_from_elements_at_0_K_eV": {"Cd": -1.45, "As": -0.31}, "in_equilibrium_with": ["elemental Se", "solid CdSe from the Materials Project"]}}, "bader_charges": {"method": "Bader's partition of r²SCAN+rVV10's density in our DFT code, on VASP's structures and spins, in units of e. They are usually much smaller than formal charges.", "by_the_cell's_charge": {"−1": {"guest": 0.85, "atom_that_it_replaces": 0.66, "nearest_neighbours": [{"element": "Se", "count": 6, "mean_charge": -0.5, "in_the_perfect_crystal": -0.4}]}}}, "second_code": {"method": "Our DFT code repeated the stable states in r²SCAN+rVV10 as single points on VASP's structures and spins, with its own PAW files and its own energies of the elements. It then searched each for a lower electronic state, with the spin free and the atoms held. The structures, the band edges, any change in a larger supercell and any hydrogen-like estimate are taken from the first calculation, so those aren't checked.", "formation_energy_from_the_elements_in_mid_gap": {"VASP_eV": -0.89, "dft_eV": -0.94, "difference_as_percent": -5.4}, "search_by_charge": {"−1": "It found no state more than 0.05 eV lower."}}}, "HSE06": {"method": {"name": "HSE06 supercell at one k-point, with the atoms relaxed from where r²SCAN+rVV10 left them after a search in PBEsol, and corrected for its size, with r²SCAN+rVV10's changes of energy in a larger supercell of 100 atoms at four k-points", "program": "Our DFT code, after the semilocal runs in VASP 6.6.1, with our own scripts for the search, the relaxations and the size correction", "known_error": "As it's run here, 22 levels of single acceptors were 0.12 eV from measured ones on average, or 29% of their mean depth. It gave no value for 2 more, which may be the harder ones. For impurities of all sorts it missed our pass mark in Ge, since it lacked over a fifth of the levels and it often mistook the change from one guest to another: 30 levels were 24% of the gap off on average, and mostly too high. The tests of the method as it's run here weren't blind: the calculation, and our rules for which values count, were refined after results on those cases had been seen, though nothing was fitted to them."}, "values": {"host_band_gap_eV": 1.02, "stable_charges": null, "transition_levels": [{"charges": "0/-1", "above_valence_band_eV": null, "below_conduction_band_eV": null}]}}, "DD-RSH-CAM": {"method": {"name": "DD-RSH-CAM supercell at one k-point, with the atoms relaxed from where r²SCAN+rVV10 left them after a search in PBEsol, and corrected for its size, with r²SCAN+rVV10's changes of energy in a larger supercell of 100 atoms at four k-points", "program": "Our DFT code, after the semilocal runs in VASP 6.6.1, with our own scripts for the search, the relaxations and the size correction", "known_error": "As it's run here, 20 levels of single acceptors were 0.53 eV from measured ones on average, or 122% of their mean depth, and mostly too deep. We count that as a miss. It gave no value for 4 more, which may be the harder ones. For impurities of all sorts it missed our pass mark in Ge, since it lacked over a fifth of the levels and it often mistook the change from one guest to another: 30 levels were 23% of the gap off on average, and mostly too high. The tests of the method as it's run here weren't blind: the calculation, and our rules for which values count, were refined after results on those cases had been seen, though nothing was fitted to them."}, "values": {"host_band_gap_eV": 0.94, "stable_charges": [0, -1], "further_charges_may_be_stable": true, "transition_levels": [{"charges": "0/-1", "rests_on": "a hydrogen-like model with r²SCAN's band mass", "above_valence_band_eV": 0.0, "below_conduction_band_eV": 0.94, "kind": "shallow acceptor"}]}}}, "agreement": "The functionals r²SCAN+rVV10 and DD-RSH-CAM agree that this defect can turn negative (an acceptor level), and that it is stable at a charge of 0 and −1. A level counts here however deep it is, and needn't dope the crystal. Further charges may be stable in each. The defect has no settled list of charges in HSE06. The one level that can be compared is (0/−1): r²SCAN+rVV10 and DD-RSH-CAM make it shallow by the same hydrogen-like model, and differ by under 1% of the gap. Levels that aren't settled in HSE06 are left out of this comparison, and may differ more. These results aren't independent: the hybrids start from r²SCAN+rVV10's structures and spins, or from each other's, and try no other charge, and r²SCAN+rVV10 takes HSE06's band edges.", "formation_energy_from_the_elements_in_mid_gap": {"about": "The guest comes from its element at 0 K, and any atom that it replaces returns to its own, so no compound limits their chemical potentials. The Fermi level is in the middle of HSE06's gap, and each method has its own lowest charge there. The elements have r²SCAN's structures and magnetic orders in each method, but for weak moments and moves worth under 0.05 eV, and any change that r²SCAN found in a larger supercell is added in each. Unless it's noted otherwise, the r²SCAN and rev-vdW-DF2 values are VASP's, shifted by our DFT code's difference from it on single points in r²SCAN. The HSE06 value comes from the same code and supercells as its levels, with no dispersion forces. The rev-vdW-DF2 value comes from single points in VASP on r²SCAN's structures and spins, at each charge within 0.5 eV of the lowest in r²SCAN. HSE06's and rev-vdW-DF2's formation energies haven't been checked against measurements.", "r²SCAN+rVV10": {"program": "VASP, shifted towards our DFT code", "charge": -1, "energy_eV": -0.94}, "HSE06": {"no_value": "It isn't settled in this method."}, "rev-vdW-DF2": {"program": "VASP, shifted towards our DFT code", "charge": -1, "energy_eV": -0.44}, "agreement": {"on_the_sign": "they agree", "spread_eV": 0.5, "spread_as_percent_of_the_mean_size": 72}}, "explaining_quantities": {"about": "These are for the first supercell, and the charges that came out stable, except those whose energy is only an estimate. Each functional relaxes from the last one's structure, and stops once it's predicted to gain under 8 meV more (16 in r²SCAN, after its first step), so distances may be a few hundredths of an Å off its own minimum, or still the last one's. One k-point can split bonds that should be equal, by as much as 6% for a soft centre in a narrow gap, and so a splitting of that size doesn't show a real distortion. A guest's move off its site may be false too. Orbitals are Kohn–Sham ones at the supercell's one k-point, which misses the band edges, and count from that functional's own valence-band top with no correction for the cell's charge, so they aren't transition levels. The nearest atoms needn't all be bonded.", "host_band_edges_on_r²SCAN+rVV10's_structure_with_the_mean_potentials_aligned": {"r²SCAN+rVV10": {"valence_band_top_eV": 0.0, "conduction_band_bottom_eV": 0.74}, "HSE06": {"valence_band_top_eV": -0.15, "conduction_band_bottom_eV": 0.91}}, "host_static_permittivity_in_r²SCAN_principal_values": [13.2, 77.5, 100.7], "r²SCAN+rVV10": {"moments_and_shares": "within VASP's atomic spheres", "nearest_atoms_of_the_replaced_atom_Å": {"Se": [2.53, 2.61, 2.61, 2.76, 2.76, 2.83]}, "by_charge": {"-1": {"nearest_atoms_Å": {"Se": [2.72, 2.72, 2.78, 2.79, 2.85, 2.85]}, "guest_off_its_site_Å": 0.09, "largest_move_of_a_host_atom_Å": 0.21, "the_cell's_moment_μB": 0, "highest_filled_orbital": {"eV": -0.12, "percent_on_the_guest": 0}, "lowest_empty_orbital": {"eV": 1.03, "percent_on_the_guest": 0}}}}, "HSE06": {"moments_and_shares": "Hirshfeld's and Voronoi's, in our DFT code", "nearest_atoms_of_the_replaced_atom_Å": {"Se": [2.51, 2.6, 2.6, 2.76, 2.76, 2.83]}, "by_charge": {"-1": {"is_settled": false, "nearest_atoms_Å": {"Se": [2.74, 2.74, 2.75, 2.79, 2.85, 2.85]}, "guest_off_its_site_Å": 0.09, "largest_move_of_a_host_atom_Å": 0.2, "the_cell's_moment_μB": 0, "highest_filled_orbital": {"eV": -0.15, "percent_on_the_guest": 0}, "lowest_empty_orbital": {"eV": 1.39, "percent_on_the_guest": 0}}}}, "DD-RSH-CAM": {"moments_and_shares": "Hirshfeld's and Voronoi's, in our DFT code", "nearest_atoms_of_the_replaced_atom_Å": {"Se": [2.52, 2.6, 2.6, 2.76, 2.76, 2.82]}, "by_charge": {"-1": {"nearest_atoms_Å": {"Se": [2.75, 2.75, 2.76, 2.8, 2.86, 2.86]}, "guest_off_its_site_Å": 0.09, "largest_move_of_a_host_atom_Å": 0.22, "the_cell's_moment_μB": 0, "highest_filled_orbital": {"eV": -0.15, "percent_on_the_guest": 0}, "lowest_empty_orbital": {"eV": 1.3, "percent_on_the_guest": 0}}}}}, "structure": {"host": {"relaxed_in": "r²SCAN+rVV10", "relaxed_by": "our DFT code", "cell": {"a": 13.681, "b": 3.733, "c": 9.505, "beta": 94.74}, "sites": [["As", "4i", 0.1153, 0, 0.4327], ["As", "4i", 0.2954, 0, 0.8623], ["Se", "4i", 0.131, 0, 0.966], ["Se", "4i", 0.2728, 0, 0.3345], ["Se", "4i", 0.4666, 0, 0.7111]], "starting_structure": "a measured one from the Crystallography Open Database"}, "defect_in_r²SCAN+rVV10": {"supercell_vectors_Å": [[-0.808, 0.0, 9.471], [6.841, -9.333, 0.016], [6.841, 9.333, 0.016]], "the_16_nearest_atoms_from_the_guest_by_charge_Å": {"-1": [["Se", 0.82, -1.97, 1.69], ["Se", 0.82, 1.97, 1.69], ["Se", -2.51, 0.0, 1.18], ["Se", 2.32, 0.0, -1.55], ["Se", -0.84, 1.9, -1.95], ["Se", -0.84, -1.9, -1.96], ["As", -1.55, -1.83, 2.62], ["As", -1.55, 1.83, 2.62], ["As", 1.36, 1.91, -2.88], ["As", 1.35, -1.91, -2.88], ["As", -0.04, 3.74, 0.1], ["As", -0.04, -3.75, 0.1], ["Se", -2.41, 3.69, 0.99], ["Se", -2.41, -3.69, 0.99], ["As", -2.11, 0.0, -4.0], ["Se", -0.71, 0.0, 4.5]]}}}, "notes": {"on all the methods": ["Charges from +1 to −1 were calculated, in a supercell of 50 atoms whose images lie 9.5 Å apart. There, at one mean-value k-point, away from Γ, VASP relaxed 47 defect structures with PBEsol, and then, with r²SCAN+rVV10, the best at each charge that the defect held. A relaxation stops, often at its first step in the second functional, once it is predicted to gain under 4 meV more in the first or 8 meV in the second (16 after its first step), and that gain is counted. One that runs out of steps may have up to 50 meV left. The size correction (after Kumagai and Oba) uses a static permittivity of 13 to 101 by axis. Of the structures in PBEsol, 16 began from random distortions on the reported site, at charges of +1 and −1, and eleven of these came to no usable end. Where PBEsol left other forms near the best there, the lowest few were relaxed in r²SCAN+rVV10 too. That stage found no clearly lower state that is counted. Since the first supercell's size can decide between close structures, one more of them, at a charge of −1, was relaxed in r²SCAN+rVV10 in a larger one too. No clearly lower state came of that. Each of two sites of As had its own search through the charges. The numbers here are for the site As2, on which the defect costs least in r²SCAN+rVV10, to within 0.05 eV, at a charge of −1.", "At a charge of +1 the search's last stage found a form 0.3 eV lower in PBEsol. It isn't counted, since it moved atoms too far out for this cell, may have distorted the crystal as a whole, or didn't settle in r²SCAN+rVV10, so such a state isn't ruled out, and the energy and levels at that charge may be off by as much.", "The levels on the other site are only for information, and are from r²SCAN+rVV10's energies in the first supercell, counted from HSE06's valence-band top. On As1 it costs 0.21 eV more in mid-gap, and has (0/−1) shallow, under 0.01 eV from the valence-band top by a hydrogen-like model.", "Only the nearest neighbours are listed, so longer bonds may be left out.", "An element's sites are numbered in the order in which the structure lists them.", "Every value leaves out spin–orbit coupling, which in r²SCAN+rVV10 hardly changes the host's gap.", "The host was relaxed with its symmetry kept. On a coarser k-mesh that both codes took, VASP's gap with the supercell's PAW files differs from our DFT code's in HSE06 by −0.013 eV (−1.2%), and in DD-RSH-CAM by +0.009 eV (+0.9%).", "DD-RSH-CAM's share of exact exchange comes from the electronic permittivity in r²SCAN, and wasn't made self-consistent. Fitted to the screening in the random-phase approximation on r²SCAN's bands, its inverse range is 1.22 Å⁻¹.", "The search can still miss a lower structure. In 91 settled defects of a random sample, twelve further random starting structures at each charge that they held lowered the least energy at some Fermi level by over 0.1 eV in 11, in r²SCAN's first supercell. The median of those falls was 0.4 eV (17% of the gap), and the largest 1.9 eV. Counting unstable charges too, 27 of 424 states fell by over 0.1 eV. This record's values include no such further random structures.", "To scale any error here, 0.1 eV is 9.4% of this crystal's gap in HSE06. The tests and other runs of ours that the methods' notes cite mostly used earlier builds of the programs."], "on r²SCAN+rVV10": ["Aligned by the mean electrostatic potential, HSE06's valence-band top lies 0.15 eV below r²SCAN+rVV10's, and its conduction-band bottom 0.17 eV above r²SCAN+rVV10's, whose gap is 0.74 eV with the supercell's settings. Unless it is said below, a deep level stays put while those edges move, so its depth changes by that edge's shift.", "With r²SCAN+rVV10, VASP also relaxed the states that are stable or nearly so in a larger supercell, of 100 atoms whose images lie 13.7 Å apart, and corrected them likewise. That changed their energies by +0.15 eV at +1 and +0.10 eV at −1. In that cell they and the perfect crystal were last relaxed with four k-points in place of one, which by itself changed their energies by up to 0.01 eV. The results include those changes, while the structures are the first cell's. Any other charge takes the change of the nearest one that was repeated. Counting from the valence-band top, the first cell alone gave (0/−1) shallow, under 0.01 eV from the valence-band top by a hydrogen-like model.", "The level (0/−1) is shallow: no deeper state of its hole was found by a search that began in PBEsol, and a hydrogen-like model with a calculated band mass of 0.57 free-electron masses binds it by under 0.01 eV. No positive state was found to be stable in the gap (though the crossing (+1/−1) lies only 0.11 eV inside the valence band).", "At a charge of −1, it has 6 Se at 2.72 to 2.85 Å, where As had 6 Se at 2.53 to 2.85 Å.", "At a charge of +1 it or the atoms near it can rearrange, but the best such structure that was found misses being stable by 0.23 eV where it comes nearest: it has 6 Se at 2.65 to 3.01 Å, where As had 6 Se at 2.53 to 2.85 Å, and lies 0.7 Å off the site, and two Se have formed a bond of 2.45 Å.", "These numbers aren't settled, and are only for information. With the Fermi level at the valence-band top, the formation energy came out at 0.96 eV at a charge of +1.", "With the Fermi level less than 0.32 eV below the conduction-band bottom its energy is below zero, so it would form until it had pushed the Fermi level back.", "The chemical potentials rest on energies at 0 K in r²SCAN+rVV10, by our DFT code, of the elements, the host and any competing phases, each relaxed within its symmetry and searched for lower magnetic states in small cells. Those phases were picked from lists of known and predicted crystals by earlier calculations and learned potentials' estimates, so one may have been missed. Unmeasured cells that seem to be only the host with a little of the guest weren't counted."], "on HSE06": ["Our DFT code then relaxed the perfect cell and three of the defect's structures in HSE06, on the same lattice but without dispersion forces. The perfect cell's atoms moved by up to 0.03 Å, which gained 0.09 eV, and the defect's structures were given the same moves beforehand. The valence-band top and the gap of 1.02 eV are HSE06's by our DFT code for the crystal's own cell, whose atoms were relaxed likewise, but on a k-mesh and with its symmetry kept. That narrowed the gap by 0.04 eV.", "This hybrid lacks a form that a semilocal search found. A form at a charge of +1, which couldn't be counted, may leave 0 unstable, so the energy and levels at 0 aren't settled. At a charge of +1 a lower form was found that couldn't be counted, so its energy and levels aren't settled.", "At each structure's end our DFT code searched for a lower electronic state, with the net spin free. The atoms were held in that search, so it can miss a state that is lower only once they have moved. For the states that count it found none more than 0.03 eV lower.", "With r²SCAN+rVV10, VASP also relaxed the states that are stable or nearly so in a larger supercell, of 100 atoms whose images lie 13.7 Å apart, and corrected them likewise. That changed their energies by +0.15 eV at +1 and +0.10 eV at −1. In that cell they and the perfect crystal were last relaxed with four k-points in place of one, which by itself changed their energies by up to 0.01 eV. HSE06 wasn't run in that cell, and its energies at those charges are given the same changes. Any other charge takes the change of the nearest one that was repeated.", "As the Fermi level rises through the gap, the defect's charge seems to go from 0 to −1. (0/−1) is shallow: no deeper state of its hole was found, and a hydrogen-like model with a calculated band mass of 0.57 free-electron masses binds it by under 0.01 eV. No positive state was found to be stable in the gap (though +1 misses by under 0.01 eV).", "Counting from the valence-band top, the study from r²SCAN+rVV10's energies, in HSE06's gap of 1.06 eV on r²SCAN's structure, has (0/−1) shallow, under 0.01 eV from the valence-band top by a hydrogen-like model.", "At a charge of −1, it has 6 Se at 2.74 to 2.85 Å, where As had 6 Se at 2.51 to 2.85 Å.", "At a charge of +1 it can rearrange, but the best such structure that was found misses being stable by 0.00 eV where it comes nearest: it has 6 Se at 2.64 to 3.02 Å, where As had 6 Se at 2.51 to 2.85 Å, and lies 0.7 Å off the site, and two Se have formed a bond of 2.41 Å.", "In HSE06 some of the charge is in a band at a charge of 0, so that state is left out.", "The defect's own relaxation in HSE06 gained 0.04 eV at +1 and 0.03 eV at −1.", "These further numbers aren't settled. A state at a charge of 0 isn't counted, since some of the charge is in a band. If it is counted, then by HSE06's own states, at +1, 0 and −1, (0/−1) lies 0.02 eV inside the valence band. The energy of so spread a hole depends on the cell. At its one k-point, the perfect crystal's highest filled level lies 0.17 eV below the valence-band top, and the hole gains up to 0.11 eV by exchange with itself."], "on DD-RSH-CAM": ["Our DFT code then relaxed the perfect cell and three of the defect's structures in DD-RSH-CAM, on the same lattice but without dispersion forces. The perfect cell's atoms moved by up to 0.02 Å, which gained 0.05 eV, and the defect's structures were given the same moves beforehand. The valence-band top and the gap of 0.94 eV are DD-RSH-CAM's by our DFT code for the crystal's own cell, whose atoms were relaxed likewise, but on a k-mesh and with its symmetry kept. That narrowed the gap by 0.02 eV. DD-RSH-CAM's share of exact exchange falls from 100% at short range to 6% at long range, which is the inverse of the crystal's electronic permittivity, and is half way between at 0.4 Å.", "At each structure's end our DFT code searched for a lower electronic state, with the net spin free. The atoms were held in that search, so it can miss a state that is lower only once they have moved. For the states that count it found none more than 0.03 eV lower.", "With r²SCAN+rVV10, VASP also relaxed the states that are stable or nearly so in a larger supercell, of 100 atoms whose images lie 13.7 Å apart, and corrected them likewise. That changed their energies by +0.15 eV at +1 and +0.10 eV at −1. In that cell they and the perfect crystal were last relaxed with four k-points in place of one, which by itself changed their energies by up to 0.01 eV. DD-RSH-CAM wasn't run in that cell, and its energies at those charges are given the same changes. Any other charge takes the change of the nearest one that was repeated.", "As the Fermi level rises through the gap, the defect's charge goes from 0 to −1. (0/−1) is shallow: no deeper state of its hole was found, and a hydrogen-like model with a calculated band mass of 0.57 free-electron masses binds it by under 0.01 eV. No positive state was found to be stable in the gap (though the crossing (+1/−1) lies only 0.09 eV inside the valence band).", "Counting from the valence-band top, the study from r²SCAN+rVV10's energies, in HSE06's gap of 1.1 eV, has (0/−1) shallow, under 0.01 eV from the valence-band top by a hydrogen-like model.", "At a charge of −1, it has 6 Se at 2.75 to 2.86 Å, where As had 6 Se at 2.52 to 2.84 Å.", "At a charge of +1 it can rearrange, but the best such structure that was found misses being stable by 0.19 eV where it comes nearest: it has 6 Se at 2.66 to 3.00 Å, where As had 6 Se at 2.52 to 2.84 Å, and lies 0.7 Å off the site, and two Se have formed a bond of 2.42 Å.", "In DD-RSH-CAM some of the charge is in a band at a charge of 0, so that state is left out.", "The defect's own relaxation in DD-RSH-CAM gained 0.03 eV at +1 and 0.03 eV at −1.", "These further numbers aren't settled. A state at a charge of 0 isn't counted, since some of the charge is in a band. If it is counted, then by DD-RSH-CAM's own states, at +1, 0 and −1, (0/−1) lies 0.02 eV inside the valence band. The energy of so spread a hole depends on the cell. At its one k-point, the perfect crystal's highest filled level lies 0.16 eV below the valence-band top, and the hole gains up to 0.10 eV by exchange with itself.", "A shallow level's depth isn't the hybrid's own, since the model takes the mass and permittivity that the study in r²SCAN used."]}, "run_times": ["HSE06 single point, with a search for lower states, in our DFT code (50 atoms): 231 s on 8 vCPUs (AMD EPYC).", "HSE06 relaxation, with a search for lower states, in our DFT code, 4 runs (50 atoms): 121 to 4,561 s each on 8 vCPUs (AMD EPYC, Intel Xeon).", "HSE06 band edges of the host in our DFT code (10 atoms): 22 s on 16 vCPUs (AMD EPYC).", "HSE06 relaxation of the host's own cell in our DFT code (10 atoms): 69 s on 8 vCPUs (AMD EPYC).", "HSE06 band edges of the host in our DFT code (10 atoms): 39 s on 8 vCPUs (AMD EPYC).", "DD-RSH-CAM single point, with a search for lower states, in our DFT code (50 atoms): 186 s on 8 vCPUs (AMD EPYC).", "DD-RSH-CAM relaxation, with a search for lower states, in our DFT code, 4 runs (50 atoms): 165 to 1,596 s each on 8 vCPUs (AMD EPYC, Intel Xeon).", "DD-RSH-CAM band edges of the host in our DFT code (10 atoms): 30 s on 16 vCPUs (AMD EPYC).", "DD-RSH-CAM relaxation of the host's own cell in our DFT code (10 atoms): 66 s on 8 vCPUs (AMD EPYC).", "DD-RSH-CAM band edges of the host in our DFT code (10 atoms): 181 s on 8 vCPUs (Intel Xeon).", "HSE06 single point of a reference in our DFT code, 2 runs (2 atoms): 17 to 28 s each on 8 vCPUs (AMD EPYC).", "r²SCAN+rVV10 single point, with a search for lower states, in our DFT code, 2 runs (50 atoms): 39 to 43 s each on 8 vCPUs (AMD EPYC).", "r²SCAN+rVV10 single point of a reference in our DFT code, 2 runs (2 atoms): 4 to 7 s each on 8 vCPUs (AMD EPYC, Intel Xeon)."]}